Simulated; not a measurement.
{"formula": "Ta6W5Al", "space_group": "Immm", "property": "plasma frequency and Fermi velocity", "method": {"name": "r²SCAN", "program": "The DFT code and BoltzTraP2 26.3.1", "known_error": "In our tests on 28 metals, its plasma frequencies missed the measured ones by 13% in the median and were mostly too high, most of all in the magnets Fe and FeSn, at 1.7 and 2.6 times the measured."}, "notes": ["BoltzTraP2 interpolated the bands from 454 irreducible k-points. The sums over the Fermi surface are at 300 K, without spin–orbit coupling. The plasma frequency is Drude's, unscreened. All electrons are taken to have one mean free path λ, which isn't calculated. Correlations that make electrons heavier are left out."], "values": {"plasma_frequency_eV": 4.43, "rms_fermi_velocity_1e5_m_per_s": 4.5, "resistivity_times_mean_free_path_1e-16_ohm_m2": 12.0, "lowest_plasma_frequency_eV": 4.04, "highest_plasma_frequency_eV": 4.75, "resistivity_times_mean_free_path_along_best_axis_1e-16_ohm_m2": 10.2, "resistivity_times_mean_free_path_along_worst_axis_1e-16_ohm_m2": 13.5}, "structure": {"cell": {"a": 4.548, "b": 6.459, "c": 13.731}, "sites": [["Ta", "4g", 0, 0.2431, 0], ["Ta", "8l", 0, 0.2528, 0.3321], ["W", "2b", 0, 0.5, 0.5], ["W", "4i", 0, 0, 0.1682], ["W", "4j", 0.5, 0, 0.3394], ["Al", "2c", 0.5, 0.5, 0]], "relaxed_in": "r²SCAN", "starting_structure": "a calculated one from the Alexandria database"}, "ground_state": {"method": "r²SCAN", "program": "dft", "energy_above_hull_meV_per_atom": 36, "magnetic_order": "none"}, "notes_on_the_results": {"notes": ["The plasma frequency is 4.75 eV along b, 4.48 along c and 4.04 along a, with a root mean square of 4.43. On their own k-mesh, these sums have 0.63 states per eV and atom at the Fermi level.", "The resistivity times λ is 10.2 × 10⁻¹⁶ Ω m² along b, 13.0 along c and 13.5 along a, with a harmonic mean of 12.0."]}, "run_times": {"this_property": ["r²SCAN single point with band energies, 5 runs (12 atoms, 240 k-points): from 6 s (bands at 77 k-points) to 24 s (bands at 320 k-points) on 16 vCPUs (AMD EPYC), summing to 85 s.", "BoltzTraP2, band interpolation and Boltzmann transport, 3 runs (12 atoms, 9 bands): from 4 s (77 irreducible k-points) to 5 s (454 irreducible k-points) on 4 vCPUs (Intel Xeon), summing to 14 s.", "Together these used 24 vCPU-minutes."]}}